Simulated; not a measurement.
{"fragment": "SiCl3I", "formula": "SiCl3I", "face": "NiSi(010)", "about": "Part of a network of reactions for the thermal atomic layer deposition of NiSi on itself. The slab was cut from the crystal at rev-vdW-DF2's lattice (a = 5.156, b = 3.364, c = 5.600 Å), and is 6.7 Å thick, with its lowest 40% of atoms held and Ni and Si outermost. In rev-vdW-DF2 its surface energy is 16% above that of the lowest face that was tried, (111), at chemical potentials midway between those of the film's equilibria with its two neighbouring solids. In rev-vdW-DF2's tests of this slab with Cl, CO and an adatom, a finer k-mesh than the energies' moved an energy of adsorption by up to 0.01 eV (0.9%), a wider cell (where the site was the same) by 0.05 eV (3.9%), and more held layers by 0.03 eV (2.3%), where the percentages are of those energies' mean size. Large adsorbates in the wide cell also shift the top atoms sideways, by up to 0.5 Å, which those tests don't cover. ", "method": "Plane-wave PAW DFT. rev-vdW-DF2 made the structures and vibrations, from starts that learned potentials proposed, and r²SCAN+rVV10, optB88-vdW and RPBE are single points on those structures. optB88-vdW is close kin to rev-vdW-DF2, so their agreement shows little, and RPBE has no dispersion, so it binds large fragments too weakly. A star marks what is adsorbed. Each fragment is alone in its cell on a clean face, where a film that grows is crowded and rough. Energies are electronic, with no zero-point energy unless they say so. The slab is Ni40Si40, with its lowest 32 atoms held, in a cell of 1.16 nm² by 25 Å, with a dipole correction. Its k-mesh is 2×2 shifted for structures and 3×3 shifted for energies, which are extrapolated from a Gaussian smearing of 0.2 eV. Each energy had a search for lower electronic states. rev-vdW-DF2's also tested for a magnet, and the other methods have spin only where it found one. Free molecules and solids were relaxed in rev-vdW-DF2 too, in cells and meshes of their own, and each method has one cutoff for them and the slab. Atoms count as bonded within 1.22 times the sum of their covalent radii plus 0.1 Å, and hollows of different stacking aren't told apart. Wavenumbers are with the slab held still, so by the reduced mass the stretch of a bond to one of its atoms is too low, by up to about half where that atom is much the lighter.", "search": "The learned potential PET-MAD relaxed 112 starts, which were made by bringing the free molecule down onto the face, so a form that lies behind a barrier isn't among them. It then tried 96 changes to the lowest. Another learned potential relaxed 144 more starts. DFT relaxed 5 of the proposed structures.", "known_errors": ["Against 9 binding energies of H, O and small molecules on Ru, Rh and Ir, derived from measurements, the mean absolute error was 0.33 eV (29% of the mean size) in rev-vdW-DF2, 0.49 (43%) in r²SCAN+rVV10, 0.33 (29%) in optB88-vdW and 0.29 (25%) in RPBE. In rev-vdW-DF2, all of them were too strong. RPBE's error is mostly that of NH₃ and two alkanes, which it binds too weakly or not at all. In rev-vdW-DF2, 7 differences between them of over 0.2 eV (0.61 on average) were 25% off, and 100% had the right sign. So rev-vdW-DF2 missed our pass mark (0.2 eV and 25%, with differences under 50% off and 85% right in sign). Trends between faces are barely tested. No measured case had a halogen, a precursor or a large ligand, or was on Mo or a compound.", "A random 75 early fragments were searched again, about three times as hard and from another seed. In rev-vdW-DF2 that found a state over 0.1 eV lower (3% of a mean formation energy) in 6 of them, by at most 0.8 eV. The larger ones among them had had about 50 to 65 starts on PET-MAD, where later ones have 112."], "adsorption_energy_eV": {"reaction": "SiCl3I(g) → SiCl3I*", "rev-vdW-DF2": -0.62, "r²SCAN+rVV10": -0.68, "optB88-vdW": -0.7, "RPBE": 0.27, "range": "0.97 eV, 171% of their mean size (0.08 eV without RPBE)", "signs": "differ, but only by RPBE's"}, "formation_energy_eV": {"reaction": "3 HCl(g) + SiH4(g) + HI(g) → SiCl3I* + 4 H2(g)", "rev-vdW-DF2": -3.62, "r²SCAN+rVV10": -3.82, "optB88-vdW": -3.8, "RPBE": -2.34, "range": "1.48 eV, 44% of their mean size (0.20 eV without RPBE)", "signs": "agree"}, "desorption": {"about": "Whole, by detailed balance with an ideal gas, assuming that every collision sticks with no barrier, on 15 sites a nm². It may react sooner. The adsorbate's atoms vibrate harmonically on a rigid slab, with imaginary modes and those under 50 cm⁻¹ raised to that, which understates the entropy of what is loosely bound.", "°C": [200, 300, 400], "rev-vdW-DF2_zero_point_change_on_adsorbing_eV": 0.01, "free_energy_of_adsorption_at_10_Pa_eV": {"rev-vdW-DF2": [0.65, 0.9, 1.15], "r²SCAN+rVV10": [0.59, 0.85, 1.09], "optB88-vdW": [0.57, 0.82, 1.07]}, "log10_rate_constant_per_s": {"rev-vdW-DF2": [10.6, 11.6, 12.2], "r²SCAN+rVV10": [10.0, 11.1, 11.8], "optB88-vdW": [9.8, 10.9, 11.6], "range": [0.8, 0.7, 0.6]}, "unbound_at_this_structure_or_too_weakly_bound_for_a_rate_in": ["RPBE"]}, "in_rev-vdW-DF2": {"bonded": "I to 1 Ni", "bonds_to_the_slab_Å": {"I5–Ni(s)": [2.71]}, "own_bonds_Å": {"Cl1–Si2": 2.04, "Si2–Cl3": 2.04, "Si2–Cl4": 2.05, "Si2–I5": 2.5}, "bader_charge_e": 0.0, "bader_charges_e": {"Cl1": -0.71, "Si2": 2.46, "Cl3": -0.72, "Cl4": -0.73, "I5": -0.3}, "work_function_eV": {"clean": 5.01, "with_it": 4.64}, "d_band_centre_of_the_bonded_atoms_when_clean_eV": -1.77, "largest_move_of_a_slab_atom_Å": 0.18, "wavenumbers_cm-1": "4 19 25 31 35 58 106 107 140 175 176 290 469 566 578", "poses_and_their_eV_above_it_on_the_structures_mesh": [["I to 1 Ni", 0.0], ["I to 1 Ni", 0.04], ["I to 1 Ni", 0.05]], "structure_Å": "Cl1 0.00 0.00 5.89; Si2 0.11 -0.44 3.90; Cl3 1.67 -1.71 3.55; Cl4 -1.63 -1.33 3.29; I5 0.45 1.65 2.58; Ni(s) 1.05 0.80 0.08"}, "run_times": ["a search for a fragment's poses with the learned potential PET-MAD (85 atoms): 358 s on 16 vCPUs (Intel Xeon).", "relaxations with a learned potential, and not DFT (85 atoms): 15 s on one shared H100.", "rev-vdW-DF2 relaxation of a slab, 6 runs (80 to 85 atoms): 40 to 314 s each on 16 vCPUs (AMD EPYC, Intel Xeon).", "rev-vdW-DF2 single point on a slab, with a search for lower electronic states, 3 runs (80 to 85 atoms): 38 to 1,682 s each on 16 vCPUs (Intel Xeon).", "r²SCAN+rVV10 single point on a slab, with a search for lower electronic states, 2 runs (80 to 85 atoms): 332 to 477 s each on 16 vCPUs (Intel Xeon).", "optB88-vdW single point on a slab, with a search for lower electronic states, 2 runs (80 to 85 atoms): 35 to 54 s each on 16 vCPUs (AMD EPYC).", "RPBE single point on a slab, with a search for lower electronic states, 2 runs (80 to 85 atoms): 28 to 31 s each on 16 vCPUs (AMD EPYC).", "rev-vdW-DF2 force constants of an adsorbate by finite differences in the DFT code (85 atoms): 926 s on 16 vCPUs (Intel Xeon)."]}